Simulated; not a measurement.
{"formula": "Li3CrH2O2", "space_group": "Cmmm", "property": "magnetocrystalline anisotropy and orbital moments", "method": {"name": "r²SCAN with spin–orbit coupling, in the projected form, by second variation", "program": "dft", "known_error": "On insulators with first-row d³ or high-spin d⁵ ions in our tests, it missed the measured anisotropy by up to 0.35 meV per magnetic atom. On eight of those in the DFT code, second variation missed by up to 0.13 meV, which was half of that crystal's measured value, and gave the wrong sign for one with a tiny anisotropy. r²SCAN has no unique form for spins that can tilt. On 60 random magnets with small cells, in the DFT code but with older PAW data and coarser k-meshes, the spin–orbit part in its multicollinear form, which we trust less, differed from the projected form's by a median of 21%, and had the other sign for 6. In the projected form, second variation came within 10% of self-consistent runs for 56 of the 58 of those that had both."}, "notes": ["The anisotropy is for 0 K, and includes the dipolar energy. We haven't tested the orbital moments against measurements.", "The remaining notes are on the crystal's structure and ground state.", "r²SCAN can choose the wrong magnetic order, or give one to a crystal that really has none."], "caution": "Some of these results are doubtful; see the notes after them.", "values": {"anisotropy_constant_MJ_per_m3": 0.06, "anisotropy_energy_meV_per_magnetic_atom": 0.024, "easy_axis": "b", "hard_axis": "c", "direction_is_clear_of_the_known_error": false, "orbital_moments_μB": {"spins along b": {"Cr": -0.021}, "spins along a": {"Cr": -0.02}}}, "structure": {"cell": {"a": 5.75, "b": 7.812, "c": 2.848}, "sites": [["Li", "2a", 0, 0, 0], ["Li", "4f", 0.25, 0.25, 0.5], ["Cr", "2b", 0.5, 0, 0], ["O", "4h", 0.2603, 0, 0.5], ["H", "4i", 0, 0.2717, 0]], "relaxed_in": "r²SCAN", "starting_structure": "a calculated one, made by putting other elements into a structure from the Materials Project or the Crystallography Open Database and relaxing it with the learned potential PET-OMat"}, "ground_state": {"method": "r²SCAN", "program": "dft", "energy_above_hull_meV_per_atom": 0, "magnetic_order": "antiferromagnetic"}, "notes_on_the_results": {"notes": ["In the calculated order, spins are opposed in all of the Cr–Cr pairs at 2.85 Å. The real crystal's pattern can be another.", "Spin–orbit coupling is added to the collinear state by second variation. In r²SCAN the spin moments within atomic spheres are Cr ±2.14 μB. Without spin–orbit coupling, and on a rough k-mesh, the gap is about 2.4 eV.", "The easiest direction comes out as b. Spins along a cost 0.0238 meV per magnetic atom more, and along c, the hardest, 0.0884. The barrier between the first two is K = 0.060 MJ/m³. K is less than semilocal functionals usually miss by in an insulator, so which direction is easier isn't settled.", "In meV per magnetic atom, the energy along a less that along b is made of +0.0119 from spin–orbit coupling in second variation and +0.0119 from the dipolar fields between the atoms (without a sample's shape). Half the change in each element's spin–orbit energy is Li +0.0000, Cr +0.0067, O +0.0047, H +0.0000. That splits what two elements cause together equally between them, and would add up to the first part if second order were exact.", "Orbital moments are means over a site's atoms, projected on orthogonalised (Löwdin) atomic orbitals, in second variation, and positive where parallel to the atom's spin.", "The dipolar part is summed over the spin density of the run without spin–orbit coupling. It leaves out each atom's field on itself, taking an atom to be all the points that lie nearest to it. With touching spheres as the atoms, it would be +0.0054 meV per magnetic atom, in place of +0.0119.", "In its projected form, r²SCAN sees the spin density only along the direction that is being tested, so a tilt of the spins away from that direction has no exchange field.", "The finest k-mesh has 512 points, with a smearing of 0.05 eV. The directions are compared by their free energies at that smearing. The PAW data and the cutoff, of 594 eV, are the defaults of the DFT code.", "The remaining notes are on the crystal's structure and ground state.", "Without a U, the gap in r²SCAN of a compound with moments on an open d shell can be several times too narrow."]}, "run_times": {"this_property": ["r²SCAN single point (16 atoms, 4×4×4 k-mesh, spin-polarised): 6 s on 4 vCPUs (Intel Xeon).", "NumPy and SciPy, dipolar sum over the spin density: 5 s on 4 vCPUs (Intel Xeon).", "r²SCAN single point with force-theorem magnetic anisotropy, continued from the converged state (16 atoms, 4×4×4 k-mesh, 8×8×8 k-mesh for the non-self-consistent bands, spin-polarised): 51 s on 4 vCPUs (Intel Xeon).", "Together these used 4.1 vCPU-minutes."]}}